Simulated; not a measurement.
{"formula": "MnFeTi2O6", "space_group": "P1", "property": "Bader charges", "method": {"name": "r²SCAN+U (U = 1.7 eV on Mn, 2.5 eV on Fe and 1.4 eV on Ti), with Bader's analysis of the density", "program": "our DFT code", "known_error": "In our tests on over 100 crystals, our DFT code's and VASP's mean charges of an element differed by 0.01 e in the median, and by about 0.3 e at most, in perchlorates, where our DFT code's match a calculation with all the electrons."}, "notes": ["A Bader charge is not an oxidation state: in a salt it's usually smaller, and in an alloy it also counts how the atoms share the space.", "Our own script averages the atoms' charges, and gives any maximum of the density on a bond between two like atoms of a non-metal or metalloid to those atoms.", "The remaining notes are on the crystal's structure and ground state.", "In our tests on oxides, the gap in r²SCAN with a U missed measured ones by 0.5 eV on average, and was about as often too wide as too narrow.", "r²SCAN+U can choose the wrong magnetic order, or give one to a crystal that really has none."], "values": {"mean_charges_e": {"Mn": 1.57, "Fe": 1.5, "Ti": 2.35, "O": -1.3}, "mean_basin_volumes_Å3": {"Mn": 9.8, "Fe": 9.5, "Ti": 7.0, "O": 12.4}}, "structure": {"cell": {"a": 5.111, "b": 5.114, "c": 5.552, "alpha": 91.15, "beta": 116.32, "gamma": 119.56}, "sites": [["Mn", "1a", 0, 0, 0], ["Fe", "1a", 0.4272, 0.7105, 0.1435], ["Ti", "1a", 0.0097, 0.5025, 0.5165], ["Ti", "1a", 0.425, 0.2095, 0.6349], ["O", "1a", 0.214, 0.7911, 0.3442], ["O", "1a", 0.2371, 0.9198, 0.8094], ["O", "1a", 0.4953, 0.5729, 0.8197], ["O", "1a", 0.5533, 0.4064, 0.348], ["O", "1a", 0.8862, 0.3109, 0.808], ["O", "1a", 0.9438, 0.1364, 0.3464]], "relaxed_in": "r²SCAN+U (U = 1.7 eV on Mn, 2.5 eV on Fe and 1.4 eV on Ti)", "starting_structure": "a calculated one from the Materials Project"}, "ground_state": {"method": "r²SCAN+U", "program": "our DFT code", "energy_above_hull_meV_per_atom": 0, "magnetic_order": "antiferromagnetic"}, "run_times": {"this_property": ["Our DFT code, r²SCAN+U single point with Bader charges (20 atoms, 192 k-points, spin-polarised): 1.7 min on 16 vCPUs (AMD EPYC)."]}}